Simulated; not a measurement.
{"formula": "PbZnIn2O6", "space_group": "R3", "property": "refractive index and optical absorption", "method": {"name": "r²SCAN by independent particles, moved to HSE06's gap, without excitons, local fields, phonons or spin–orbit coupling", "program": "dft", "known_error": "In our tests on 54 crystals with direct gaps over 1.2 eV, it missed the refractive index measured below the gap by 3% on average, while Abbe numbers were about a quarter too high, and absorption near the edge was often only half the measured."}, "notes": ["The onsets share the error of HSE06's gap. In our tests on 31 oxides and halides of Zn, Cd, Ga, In, Ge, Sn or Sb, HSE06's gap was nearly always narrower than the measured one, by 0.55 eV on average.", "The remaining notes are on the crystal's structure and ground state.", "The gap of an oxide of Zn, Cd, In or tetravalent Sn in r²SCAN is often half the real one."], "caution": "Some of these results are doubtful; see the notes after them.", "structure": {"cell": {"a": 5.476, "c": 14.501}, "sites": [["Pb", "3a", 0, 0, 0], ["Zn", "3a", 0, 0, 0.4944], ["In", "3a", 0, 0, 0.2128], ["In", "3a", 0, 0, 0.7146], ["O", "9b", 0.0071, 0.7027, 0.1079], ["O", "9b", 0.0396, 0.3725, 0.2734]], "relaxed_in": "r²SCAN", "starting_structure": "a calculated one from the Alexandria database"}, "values": {"refractive_index_at_long_wavelengths": 2.17, "electronic_permittivity": 4.71, "refractive_index_at_589_nm": 2.32, "refractive_index_at_589_nm_by_polarisation": {"across c": 2.33, "along c": 2.29}, "birefringence_at_long_wavelengths": 0.049, "birefringence_at_589_nm": 0.038, "abbe_number": null, "onset_of_direct_absorption_at_1_per_μm_eV": 2.42, "onset_above_band_gap_eV": 0.54, "onset_of_direct_absorption_at_10_per_μm_eV": 3.11, "direct_absorption_at_589_nm_per_μm": 0.19, "efficiency_of_an_ideal_solar_cell_0.5_μm_thick_by_direct_absorption_percent": 12.8}, "ground_state": {"method": "r²SCAN", "program": "dft", "energy_above_hull_meV_per_atom": 33, "magnetic_order": "none"}, "notes_on_the_results": {"notes": ["Every transition is moved up by 0.97 eV, which makes the least direct gap 1.88 eV, as in HSE06. That is also its band gap.", "The transition across r²SCAN's least direct gap, at Γ, is weak: its Kane energy 2|p|²/m is 0.03 eV, as a mean over polarisations (0.04 across c and 0.00 along c). That is summed over the 2 transitions within about 0.03 eV of the lowest. The first transition at that point whose mean Kane energy is 1 eV or more lies 0.65 eV higher.", "Direct absorption that is under 1 per μm, but can still matter in a thick piece, begins at the least direct gap of 1.88 eV.", "Some polarisation reaches 1 per μm at 2.36 eV, and at 2.46 eV all of them do, a spread of 0.10 eV. By axis, it is first reached at 2.36 eV across c and 2.46 eV along c.", "Up to 9 eV, the mean ε₂, smoothed by 0.1 eV, has peaks of 3.4 at 4.5 eV and 3.3 at 7.5 eV.", "Light of 589 nm lies above the direct gap, so the index there is the real part of a complex one, which we haven't tested and which can change fast with the wavelength. The mean index rises by 0.1789 from 656 to 486 nm, for an Abbe number of 7.4, which doesn't count, since the crystal absorbs at or near those wavelengths.", "Sunlight (AM1.5G) offers 17.4 mA/cm² above the band gap of 1.88 eV, of which a film 500 nm thick on a mirror, with no reflection at its front, absorbs 8.8. With only the radiative loss of a perfect absorber with that gap, a film's efficiency would be 12.8%. That is as uncertain as the absorption near the edge.", "The shift exceeds the gap that it corrects, so the strength of the absorption near the edge is uncertain. If p, d or f levels of Pb form a band edge, spin–orbit coupling mixes them, which can brighten a weak or forbidden transition, though not one that parity forbids, and can shrink the spread between polarisations."]}, "run_times": {"this_property": ["HSE06 single point with band energies (10 atoms, 5×5×5 k-mesh, bands at 4 k-points): 63 s on 16 vCPUs (Intel Xeon).", "r²SCAN single point with independent-particle optics (10 atoms, 320 k-points, 73 bands, k·p interpolation between the k-points): 81 s on 4 vCPUs (Intel Xeon).", "r²SCAN single point with independent-particle optics (10 atoms, 320 k-points, 1 k-point for the optics, 14 empty bands): 41 s on 4 vCPUs (Intel Xeon).", "Together these used 25 vCPU-minutes."]}}